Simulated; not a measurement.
{"property": "hyperfine couplings of a paramagnetic defect, as ESR and ENDOR would see them", "host": "hexagonal La₂O₃", "formula": "La2O3", "defect": "N on a site of O next to N on a site of O", "symbol": "N_O–N_O", "charge": 1, "spin_S": "1/2", "lies_on": "site 1 of O's 2 kinds (6 La at a mean 2.73 Å in the crystal) and site 2 of O's 2 kinds (4 La at a mean 2.39 Å in the crystal)", "method": "Every coupling is calculated by DFT, and not measured, in the plane-wave PAW program VASP 6.6.1 (a patched build), with the tensors as in Szász, Hornos, Marsman and Gali (Phys. Rev. B 88, 075202). Each is under its method's name: the screened hybrid HSE06; DD-PBE0, an unscreened hybrid with a share of 1/ε∞ = 0.225 of exact exchange (with ε∞ from r²SCAN in our DFT code); the meta-GGA r²SCAN; or the GGA PBEsol. With less exact exchange a trapped carrier tends to spread further. The cell has 120 sites, on r²SCAN's lattice from our DFT code, with the Γ point alone, a cutoff of 400 eV and the PAW files La_GW, N and O. The starting structure and the spin came from an earlier search over sites, shapes and spins, in r²SCAN and HSE06 in our DFT code. HSE06 relaxed it at that spin, aiming at forces under 0.05 eV/Å. Each method was then made self-consistent at that one structure and spin, from HSE06's orbitals. The contact term includes VASP's perturbative term for the core's polarisation at N and O, which VASP finds with a GGA's potential in every method. It leaves out the frozen core's polarisation at La. No quadrupole coupling is given for La, as the field gradient there depends too much on the PAW file or on spin–orbit coupling. The calculation is scalar-relativistic, with no spin–orbit coupling, and so has no g shift and no orbital term. It has no vibrations either. Nuclear spins, moments and abundances are from EasySpin's table, after Stone (IAEA INDC(NDS)-0658 and 0650).", "lab_check": "For nuclei other than transition-metal guests' own, the method passed its check against 73 measured couplings of 45 centres: HSE06's median error in a coupling's size was 7%, with 65 within 30%. DD-PBE0's was 7%, r²SCAN's 10% and PBEsol's 19%. HSE06's median error in 16 measured quadrupole couplings' sizes was 8%, and 58 of 71 centres had the point group of their source's model. Signs weren't checked, and many of the measured values were read from abstracts or from others' tables. Another 8 measured centres have no finished calculation.", "known_error": "In tests in HSE06 on a few centres, the largest coupling of the atom with the most spin changed by up to 7% in a cell twice as large (5 centres, in SiC, AlN, Si₃N₄ and HfO₂), by up to 3% with a higher cutoff and finer grids (9 centres), and by under 1% when relaxed further (10). In the first two of those tests, weaker couplings changed by up to 11% and 6%. All of those were at the Γ point. For five more centres in smaller cells of InGaZnO₄, In₂O₃ and ZnO, three of them at a mean-value point, the higher cutoff and finer grids changed none by over 4%. In narrower gaps the spin reaches further, and the errors are larger: for Se⁺ in Si, in PBEsol, 512 sites on a mesh changed the nearest Si's coupling by about 20%, and a weaker one by over a factor of two. Each PAW file was tested on a few small radicals or free ions, against all-electron X2C in PySCF in the same functional, with the coupling's operator by our own code. Each isotope below has VASP's error in a for the worst test with s-like spin, and for the worst with pure p or d spin, whose a comes from polarisation alone, where there was such a test. Those errors are percentages of the all-electron HSE06 value, and a positive one lies on the side away from zero. With p or d spin, much of r²SCAN's and PBEsol's difference from HSE06 in a is this error in the core's treatment, so b and the atoms' spins compare the functionals more fairly. The field gradients weren't tested in that way. Quadrupole couplings of B, Zn, Ga, Ge and In may be somewhat off. Searching 61 defects again, with three times the random moves, found a lower state at 7 of their 183 stable charges (4%).", "definitions": "Couplings are for H = S·A·I, with the state's whole spin S, and include the sign of the isotope's magnetic moment. The isotropic part a is the contact term. The axial part b is half of the dipolar principal value of largest size, so an axial tensor has a + 2b along its axis and a − b across it. At g = 2, 28.0 MHz splits a line by 1 mT. Vzz is the electric field gradient's principal value of largest size, and η is |Vxx − Vyy|/|Vzz|. In the methods other than HSE06, b and Vzz are from the principal values whose axes lie nearest to HSE06's. An atom's spin is the net spin, in electrons, of all the space that is nearer to it than to any other atom, so a vacancy's is shared among its neighbours. The parts by angular momentum are those within its PAW sphere, which misses much of a diffuse orbital and can take in some of a neighbour's. Places are in Å from the defect's middle. They and the axes are in the Cartesian frame of the primitive cell below. A small v is a vacancy.", "notes": ["In the search this charge was never the lowest, at any Fermi level in the gap, so it would be seen only out of equilibrium, as after light or irradiation.", "A list of an atom's neighbours stops at twelve, so more can lie within its range of lengths."], "structure_in_HSE06": {"in_words": "One N lies between the sites, with 1 N at 1.36 Å and 3 La at 2.34 to 2.50 Å. One N lies on a 6-fold site of O, with 1 N at 1.36 Å, 6 La at 2.65 to 2.94 Å and 5 O at 3.13 to 3.26 Å. A 4-fold site of O is empty, 1.76 Å from the N and 2.98 Å from the N. Those two atoms are 1.36 Å apart.", "atoms_as_element_x_y_z_spin": ["N 0.08 -0.05 0.33 0.39", "N -1.01 0.59 0.81 0.47", "La 0.92 2.01 -0.43 0.01", "La -1.28 -1.80 -0.43 0.01", "La 2.98 -1.72 -0.35 0.00", "La 1.01 -0.60 2.58 0.04", "O 2.69 -1.56 -2.71 0.00", "La -2.99 1.73 -0.53 0.02", "La 0.89 -0.52 -3.81 0.00", "O 0.94 1.64 -2.81 0.00", "O -0.96 -1.63 -2.82 0.00", "La -1.03 2.92 2.56 0.00", "La -3.05 -0.56 2.57 0.00", "O -1.08 2.97 -1.21 0.00", "O -3.11 -0.55 -1.21 0.00", "O 1.07 -2.95 1.02 0.00", "O 3.11 0.56 1.03 0.00", "O 0.95 1.70 3.13 0.01", "O -1.03 -1.68 3.15 0.01", "O -2.96 1.71 3.18 0.00"]}, "spin_on_all_atoms_by_element": {"HSE06": {"La": 0.09, "N": 0.86, "O": 0.06}, "DD-PBE0": {"La": 0.09, "N": 0.85, "O": 0.06}, "r²SCAN": {"La": 0.1, "N": 0.84, "O": 0.06}, "PBEsol": {"La": 0.13, "N": 0.8, "O": 0.08}}, "isotopes": {"¹⁴N": {"I": "1", "γ/2π_MHz/T": 3.078, "Q_barn": 0.02044, "natural_abundance_percent": 99.632, "tests_on_radicals": {"with s-like spin": {"all_electron_a_in_HSE06_MHz": 127, "VASP's_error_percent": {"HSE06": 2, "r²SCAN": 13, "PBEsol": 5}}, "with pure p spin": {"all_electron_a_in_HSE06_MHz": 26.2, "VASP's_error_percent": {"HSE06": 6, "r²SCAN": 67, "PBEsol": 22}}, "VASP's_error_in_b_in_HSE06_percent": 3}}, "¹³⁹La": {"I": "7/2", "γ/2π_MHz/T": 6.061, "Q_barn": 0.2, "natural_abundance_percent": 99.91, "tests_on_radicals": {"with pure d spin": "none", "with s-like spin": {"all_electron_a_in_HSE06_MHz": 2920, "VASP's_error_percent": {"HSE06": -8, "r²SCAN": -11, "PBEsol": -17}}, "VASP's_error_in_b_in_HSE06_percent": -2}}, "¹⁷O": {"I": "5/2", "γ/2π_MHz/T": -5.774, "Q_barn": -0.0256, "natural_abundance_percent": 0.038, "tests_on_radicals": {"with s-like spin": {"all_electron_a_in_HSE06_MHz": -275, "VASP's_error_percent": {"HSE06": 3, "r²SCAN": 15, "PBEsol": 6}}, "with pure p spin": {"all_electron_a_in_HSE06_MHz": -58.8, "VASP's_error_percent": {"HSE06": 5, "r²SCAN": 69, "PBEsol": 19}}, "VASP's_error_in_b_in_HSE06_percent": 2}}}, "about_the_shells": "No symmetry was imposed on the runs. The approximate point group has those of the crystal's operations that keep the nearby atoms within 0.07 Å (0.2 Å in a flexible network, if its bonds match), and the main spins and their couplings within 15%, in HSE06 or on a mesh if one was run. Spins and tensors are averaged over it, since the supercell and its k-point often have less symmetry than the defect. Where they split like nuclei by more than that, the group found is too low. A shell is the nuclei of one element that lie about as far from the defect's middle and whose principal values match within about 5% of the largest, by symmetry or by chance. Its values are their mean, and its place, neighbours and axis are those of one of them. Only the defect's own atoms, those with the most spin and the most strongly coupled are given, and none that lies nearly as close to the defect's image in the next cell. The values are for one frozen structure, whose spin can be gathered on fewer atoms than ESR finds. A real centre that hops or tunnels between like distortions shows their average, and one on another of the host's sites may differ.", "approximate_point_group": "Cs", "shells": [{"nucleus": "¹⁴N", "count": 1, "role": "the defect's own and the one with the most spin in HSE06", "place_Å": "-1.01 0.59 0.81", "neighbours": "1 N at 1.36 Å and 6 La at 2.65 to 2.94 Å", "spin_on_each_atom": {"HSE06": 0.468, "DD-PBE0": 0.465, "r²SCAN": 0.458, "PBEsol": 0.427}, "spin_in_its_sphere_in_HSE06": {"s": 0.01, "p": 0.289}, "isotropic_a_MHz": {"HSE06": 14.3, "DD-PBE0": 13.4, "r²SCAN": 26.1, "PBEsol": 7.66}, "core's_part_of_a_in_HSE06_MHz": -22.7, "axial_b_MHz": {"HSE06": 22.2, "DD-PBE0": 22.1, "r²SCAN": 22.0, "PBEsol": 19.4}, "principal_values_in_HSE06_MHz": [58.8, -9.22, -6.68], "axis_of_b_in_HSE06": "0.32 -0.19 0.93", "quadrupole_coupling_eQVzz/h_MHz": {"HSE06": -3.22, "DD-PBE0": -3.21, "r²SCAN": -3.27, "PBEsol": -2.96}, "η_in_HSE06": 0.33}, {"nucleus": "¹⁴N", "count": 1, "role": "the defect's own", "place_Å": "0.08 -0.05 0.33", "from_the_nearest_atom_with_the_most_spin_Å": 1.36, "neighbours": "1 N at 1.36 Å and 3 La at 2.34 to 2.50 Å", "spin_on_each_atom": {"HSE06": 0.39, "DD-PBE0": 0.389, "r²SCAN": 0.382, "PBEsol": 0.369}, "spin_in_its_sphere_in_HSE06": {"s": 0.008, "p": 0.233}, "isotropic_a_MHz": {"HSE06": 9.04, "DD-PBE0": 8.35, "r²SCAN": 18.9, "PBEsol": 4.49}, "core's_part_of_a_in_HSE06_MHz": -18.5, "axial_b_MHz": {"HSE06": 18.6, "DD-PBE0": 18.5, "r²SCAN": 18.3, "PBEsol": 16.7}, "principal_values_in_HSE06_MHz": [46.2, -10.3, -8.81], "axis_of_b_in_HSE06": "0.34 -0.20 0.92", "quadrupole_coupling_eQVzz/h_MHz": {"HSE06": -4.06, "DD-PBE0": -4.05, "r²SCAN": -4.01, "PBEsol": -3.77}, "η_in_HSE06": 0.4}, {"nucleus": "¹³⁹La", "count": 1, "place_Å": "-2.99 1.73 -0.53", "from_the_nearest_atom_with_the_most_spin_Å": 2.65, "neighbours": "6 O at 2.35 to 2.78 Å and 1 N at 2.65 Å", "spin_on_each_atom": {"HSE06": 0.02, "DD-PBE0": 0.02, "r²SCAN": 0.022, "PBEsol": 0.025}, "spin_in_its_sphere_in_HSE06": {"s": 0.001, "p": 0.005, "d": 0.007, "f": 0.005}, "isotropic_a_MHz": {"HSE06": 59.9, "DD-PBE0": 59.2, "r²SCAN": 64.8, "PBEsol": 51.3}, "axial_b_MHz": {"HSE06": 13.5, "DD-PBE0": 13.5, "r²SCAN": 13.4, "PBEsol": 13.9}, "principal_values_in_HSE06_MHz": [86.9, 46.5, 46.3], "axis_of_b_in_HSE06": "0.80 -0.46 0.39"}, {"nucleus": "¹³⁹La", "count": 1, "place_Å": "1.01 -0.60 2.58", "from_the_nearest_atom_with_the_most_spin_Å": 2.94, "neighbours": "6 O at 2.33 to 2.86 Å and 2 N at 2.50 to 2.94 Å", "spin_on_each_atom": {"HSE06": 0.038, "DD-PBE0": 0.039, "r²SCAN": 0.044, "PBEsol": 0.05}, "spin_in_its_sphere_in_HSE06": {"s": 0.001, "p": 0.005, "d": 0.016, "f": 0.01}, "isotropic_a_MHz": {"HSE06": 21.5, "DD-PBE0": 21.2, "r²SCAN": 31.2, "PBEsol": 25.4}, "axial_b_MHz": {"HSE06": 14.7, "DD-PBE0": 14.8, "r²SCAN": 14.6, "PBEsol": 15.1}, "principal_values_in_HSE06_MHz": [50.9, 8.19, 5.3], "axis_of_b_in_HSE06": "-0.12 0.07 0.99"}, {"nucleus": "¹³⁹La", "count": 2, "place_Å": "0.92 2.01 -0.43", "from_the_nearest_atom_with_the_most_spin_Å": 2.7, "neighbours": "2 N at 2.34 to 2.70 Å and 5 O at 2.35 to 3.01 Å", "spin_on_each_atom": {"HSE06": 0.007, "DD-PBE0": 0.007, "r²SCAN": 0.008, "PBEsol": 0.013}, "spin_in_its_sphere_in_HSE06": {"p": 0.001, "d": 0.002, "f": 0.002}, "isotropic_a_MHz": {"HSE06": -2.59, "DD-PBE0": -2.4, "r²SCAN": 1.12, "PBEsol": 0.14}, "axial_b_MHz": {"HSE06": 4.71, "DD-PBE0": 4.78, "r²SCAN": 5.11, "PBEsol": 5.55}, "principal_values_in_HSE06_MHz": [-8.26, 6.84, -6.34], "axis_of_b_in_HSE06": "0.04 0.79 0.61"}, {"nucleus": "¹³⁹La", "count": 2, "place_Å": "-1.03 2.92 2.56", "from_the_nearest_atom_with_the_most_spin_Å": 2.91, "neighbours": "6 O at 2.33 to 2.73 Å and 1 N at 2.91 Å", "spin_on_each_atom": {"HSE06": 0.005, "DD-PBE0": 0.005, "r²SCAN": 0.006, "PBEsol": 0.009}, "spin_in_its_sphere_in_HSE06": {"d": 0.001, "f": 0.002}, "isotropic_a_MHz": {"HSE06": -1.43, "DD-PBE0": -1.29, "r²SCAN": -1.07, "PBEsol": 0.92}, "axial_b_MHz": {"HSE06": 2.52, "DD-PBE0": 2.55, "r²SCAN": 2.66, "PBEsol": 2.71}, "principal_values_in_HSE06_MHz": [-4.96, 3.6, -2.94], "axis_of_b_in_HSE06": "-0.13 0.99 -0.04"}, {"nucleus": "¹⁷O", "count": 1, "place_Å": "0.95 -0.58 5.04", "from_the_nearest_atom_with_the_most_spin_Å": 4.8, "neighbours": "4 La at 2.36 to 2.46 Å", "spin_on_each_atom": {"HSE06": 0.005, "DD-PBE0": 0.005, "r²SCAN": 0.005, "PBEsol": 0.006}, "spin_in_its_sphere_in_HSE06": {"p": 0.004}, "isotropic_a_MHz": {"HSE06": -3.23, "DD-PBE0": -3.19, "r²SCAN": -3.39, "PBEsol": -2.98}, "core's_part_of_a_in_HSE06_MHz": 0.61, "axial_b_MHz": {"HSE06": -0.84, "DD-PBE0": -0.84, "r²SCAN": -0.89, "PBEsol": -0.94}, "principal_values_in_HSE06_MHz": [-4.91, -2.42, -2.37], "axis_of_b_in_HSE06": "-0.09 0.05 1.00", "quadrupole_coupling_eQVzz/h_MHz": {"HSE06": -0.46, "DD-PBE0": -0.47, "r²SCAN": -0.45, "PBEsol": -0.54}, "η_in_HSE06": 0.27}, {"nucleus": "¹⁷O", "count": 1, "place_Å": "-4.96 2.86 -1.16", "from_the_nearest_atom_with_the_most_spin_Å": 4.96, "neighbours": "4 La at 2.35 to 2.43 Å", "spin_on_each_atom": {"HSE06": 0.004, "DD-PBE0": 0.004, "r²SCAN": 0.005, "PBEsol": 0.006}, "spin_in_its_sphere_in_HSE06": {"p": 0.003}, "isotropic_a_MHz": {"HSE06": -2.86, "DD-PBE0": -2.83, "r²SCAN": -3.03, "PBEsol": -2.6}, "core's_part_of_a_in_HSE06_MHz": 0.55, "axial_b_MHz": {"HSE06": -0.76, "DD-PBE0": -0.76, "r²SCAN": -0.83, "PBEsol": -0.86}, "principal_values_in_HSE06_MHz": [-4.39, -2.11, -2.09], "axis_of_b_in_HSE06": "0.86 -0.50 0.13", "quadrupole_coupling_eQVzz/h_MHz": {"HSE06": -0.56, "DD-PBE0": -0.56, "r²SCAN": -0.51, "PBEsol": -0.56}, "η_in_HSE06": 0.02}], "agreement_between_methods": {"about": "Each is against HSE06. The overlap is 1 − Σ|s − s′|/Σ(|s| + |s′|) over all atoms, and is 1 where their spins are the same. The counts and the mean are over the shells above that have a principal value of 5 MHz or more in HSE06, and the mean is of the changes' sizes, in the principal value whose axis lies nearest to that of HSE06's largest. DD-PBE0 has nearly HSE06's share of exact exchange in this host, so their agreement is little test.", "DD-PBE0": {"overlap_of_the_atoms'_spins": 1.0, "shells_with_the_same_sign_of_a": "5 of 5", "same_strongest_shell": true, "mean_change_in_the_largest_principal_value_percent": 1}, "r²SCAN": {"overlap_of_the_atoms'_spins": 0.98, "shells_with_the_same_sign_of_a": "4 of 5", "same_strongest_shell": true, "mean_change_in_the_largest_principal_value_percent": 20}, "PBEsol": {"overlap_of_the_atoms'_spins": 0.94, "shells_with_the_same_sign_of_a": "4 of 5", "same_strongest_shell": true, "mean_change_in_the_largest_principal_value_percent": 16}}, "host_crystal": {"space_group": "P-3m1", "primitive_cell_Å": ["3.9352 0.0000 0.0000", "-1.9676 3.4080 0.0000", "0.0000 0.0000 6.1270"], "supercell_matrix": [[2, 4, 0], [2, -2, 0], [-1, -2, -2]], "nearest_image_Å": 13.6}, "run_times": ["a rough start in PBEsol or PBEsol+U, an HSE06 relaxation, and the couplings in HSE06 and then in the three other methods, in VASP (120 atoms): 14,700 s on 16 vCPUs (AMD EPYC)."]}